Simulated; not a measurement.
{"property": "XPS core-level shifts at a defect", "host": "monoclinic ZrO₂", "formula": "ZrO2", "space_group": "P2_1/c", "defect": "F on a site of O next to Hf on a site of Zr", "symbol": "F_O–Hf_Zr(+1)", "charge": 1, "series": ["Core-level shifts of Hf in monoclinic ZrO₂", "Core-level shifts of F in monoclinic ZrO₂", "Core-level shifts of the host's atoms around a guest on a site of O next to Hf on a site of Zr in monoclinic ZrO₂"], "method": "Every value is calculated by DFT, and not measured, in the plane-wave PAW program VASP 6.6.1. The cell has 144 sites, on a lattice from r²SCAN in our DFT code, with one mean-value k-point, a cutoff of 410 eV and the PAW files F, Hf_sv_GW, O and Zr_sv. The start is the lowest state of this charge in an earlier search of many sites, shapes and spins, in r²SCAN and HSE06. Its relaxation is in the meta-GGA r²SCAN, as a closed shell. That state's bonds, charges and core levels are used to choose at most three atoms, within 5.5 Å of the defect. On that structure, r²SCAN, the screened hybrid HSE06 and the GGA PBEsol give each one's binding energy as the difference of two total energies (ΔSCF), without and with a whole core hole. Its electron leaves the cell, the valence electrons relax, and the atoms and the other core electrons are held. The hole has no spin, and there is no spin–orbit coupling. Such an energy holds a constant of the PAW file, so only its shift is given, from a reference in the same supercell. Our own code aligns each cell with the perfect one by its far atoms' core levels, and takes out the potential of a charged defect's images, as Kumagai and Oba's point charges (Phys. Rev. B 89, 195205) in the crystal's calculated static permittivity. Bader charges are from critic2, with the smooth valence density summed in the whole density's basins, so they can differ from all-electron ones. The warm-ups start from neutral atoms' density, which in a charged cell draws a harmless warning from VASP's mixer (BRMIX).", "definitions": "A positive shift is to a higher binding energy. It's that between two peaks of one sample, with one Fermi level, in the limit of few defects. A defect that moves the Fermi level also moves all the peaks together, which isn't counted. A charged defect's own potential is counted, with no screening by free carriers or by a nearby defect of the other sign. The initial-state part is from the Kohn–Sham core level in the ground state, and the screening part is the rest, which is negative where the electrons screen the hole better than at the reference. The final state is the one that an SCF with a closed shell reached, and there are no satellites, widths or intensities. Few atoms lie beside a dilute defect, so a shift doesn't show that its peak could be seen. A small v is a vacancy.", "lab_check": "This method missed its lab check, whose mark was a mean miss of 25%. On 36 shifts of a host's atom with one or two known bonds changed, r²SCAN's mean miss was 0.63 eV, or 56% of the measured shifts' mean size (59% in HSE06 and 52% in PBEsol). Of the 34 that were measured at 0.3 eV or more, it gave 33 the right sign and 1 almost no shift, but it gave the smaller shift of Si–H in silicon the wrong sign. All are lines of O, C, Si, Ge or As, so no metal's line was checked, and none was measured at a lone defect in a bulk crystal. They are of the same bond at a surface, at an interface or in a film, where its strain, screening and charge differ. Our shift was too large in 13 of the 14 where our defect was charged (mostly O–H), and too small in 15 of the 22 where it was neutral. On 6 shifts between two forms of a guest, mostly in heavily doped or implanted samples, r²SCAN's mean miss was 2.55 eV (89%), with every sign right. Most of that miss is from two shifts in SiO₂ between forms of opposite charge, which it made about 2.5 times too large.", "known_error": "In our tests in r²SCAN, a cell about twice as large moved 35 shifts at 16 charged defects by a mean 0.02 eV (1.5% of their mean size) and at most 0.08, and 12 shifts at 6 neutral ones by a mean 0.04 eV (6%) and at most 0.15, at a deep defect in silicon. A cutoff of 600 eV with harder PAW files for the light elements moved 20 shifts by a mean 0.01 eV (0.7%). Like atoms' core levels in the perfect cells differ by up to 0.04 eV, and mostly by under 0.01, so a shift of under 0.1 eV means little. Searching 61 defects again, with three times the random moves, found a lower state at 7 of their 183 stable charges (4%).", "notes": ["In our tests on a few gas molecules, this PAW file for Hf, with its frozen core, made Hf 4f shifts from the HfO₂ molecule's line about 0.3 eV (19%) larger than all-electron ΔSCF's in PySCF."], "lines": [{"line": "Hf 4f", "atom": "Hf1", "which": "the defect's own Hf", "neighbours_in_r²SCAN": "6 O at 2.04 to 2.22 Å and 1 F at 2.15 Å", "Bader_charge_in_r²SCAN_e": 2.65, "against": "the line of Hf_Zr(0) in the same crystal", "shift_eV": {"r²SCAN": 0.39, "HSE06": 0.41, "PBEsol": 0.37}, "agreement_between_methods": "The three methods agree on the sign. They span 0.04 eV, or 10% of their mean size.", "parts_in_r²SCAN_eV": {"initial_state": 0.35, "screening": 0.04}, "alignment_and_images_included_in_r²SCAN_eV": 0.15, "reference_sites_in_r²SCAN": [{"neighbours": "7 O at 2.04 to 2.25 Å", "Bader_charge_e": 2.65}]}, {"line": "F 1s", "atom": "F2", "which": "the defect's own F", "neighbours_in_r²SCAN": "1 Hf at 2.15 Å, 2 Zr at 2.21 to 2.31 Å and 6 O at 2.51 to 2.78 Å", "Bader_charge_in_r²SCAN_e": -0.8, "against": "the line of F_O(+1) in the same crystal", "shift_eV": {"r²SCAN": 0.02, "HSE06": 0.0, "PBEsol": 0.02}, "agreement_between_methods": "The three methods agree that it's within 0.1 eV of zero. They span 0.02 eV.", "parts_in_r²SCAN_eV": {"initial_state": 0.0, "screening": 0.02}, "alignment_and_images_included_in_r²SCAN_eV": -0.02, "reference_sites_in_r²SCAN": [{"neighbours": "3 Zr at 2.17 to 2.30 Å and 6 O at 2.50 to 2.80 Å", "Bader_charge_e": -0.8}]}, {"line": "O 1s", "atom": "O4", "which": "the O whose bonds the defect changes most, or one of several such, which is on or near a site of its own, 2.1 Å from the nearest part of the defect", "neighbours_in_r²SCAN": "1 Hf at 2.07 Å and 3 Zr at 2.16 to 2.29 Å", "Bader_charge_in_r²SCAN_e": -1.34, "against": "the line of O on the same kind of site in the perfect crystal", "shift_eV": {"r²SCAN": 0.38, "HSE06": 0.38, "PBEsol": 0.36}, "shift_from_the_mean_line_of_all_its_sites_eV": {"r²SCAN": 0.6, "HSE06": 0.63, "PBEsol": 0.59}, "agreement_between_methods": "The three methods agree on the sign. They span 0.02 eV, or 5% of their mean size.", "parts_in_r²SCAN_eV": {"initial_state": 0.3, "screening": 0.08}, "alignment_and_images_included_in_r²SCAN_eV": 0.14, "reference_sites_in_r²SCAN": [{"is_this_atom's": true, "share": 0.5, "neighbours": "4 Zr at 2.15 to 2.27 Å", "Bader_charge_e": -1.36, "shift_from_the_mean_eV": 0.22}, {"share": 0.5, "neighbours": "3 Zr at 2.05 to 2.16 Å", "Bader_charge_e": -1.3, "shift_from_the_mean_eV": -0.22}]}], "structure_in_r²SCAN": {"shape": "One Hf lies on a 7-fold site of Zr, with 6 O at 2.04 to 2.22 Å and 1 F at 2.15 Å. One F lies on a 3-fold site of O, with 1 Hf at 2.15 Å, 2 Zr at 2.21 to 2.31 Å and 7 O at 2.51 to 2.85 Å. Those two atoms are 2.15 Å apart. The site of O that holds F is of kind 2 of 2, which has 3 Zr at 2.05 to 2.16 Å in the perfect crystal.", "largest_force_eV_per_Å": 0.03, "triplet_above_the_closed_shell_at_this_structure_and_k_point_eV": 4.27, "nearest_and_most_shifted_atoms": {"columns": "atom, x, y and z (Å from the defect's middle), Bader charge (e), and initial-state shift (eV; F 1s, Hf 4f, O 1s and Zr 3d) from its own site in the perfect crystal, or for one of the defect's own atoms from its reference", "rows": ["Hf1 -0.886 -0.591 -0.132 +2.65 +0.35", "F2 0.887 0.591 0.132 -0.80 +0.00", "O3 0.431 -1.968 -0.852 -1.30 +0.18", "O4 -2.351 -1.668 0.856 -1.34 +0.30", "O5 -1.419 0.926 -1.511 -1.35 +0.19", "O6 0.001 -1.182 1.730 -1.30 +0.20", "O7 -1.924 -1.590 -1.744 -1.35 +0.25", "Zr8 2.227 2.182 -0.603 +2.68 +0.45", "O9 -1.837 0.997 1.093 -1.36 +0.17", "Zr10 1.742 -0.144 2.150 +2.67 +0.35", "O11 3.176 1.040 1.064 -1.36 +0.32", "O12 1.382 1.386 -2.409 -1.30 +0.19", "O13 0.445 3.163 -0.822 -1.30 +0.22", "O14 0.540 1.392 2.770 -1.30 +0.19", "O15 2.792 -1.632 0.863 -1.36 +0.20", "O16 3.739 0.969 -1.540 -1.36 +0.18", "O17 2.389 -1.586 3.501 -1.35 +0.29", "O18 3.246 3.631 -1.773 -1.35 +0.36", "Zr19 3.959 2.524 2.495 +2.67 +0.22"]}, "references": {"F_O(+1)": "One F lies on a 3-fold site of O, with 3 Zr at 2.17 to 2.30 Å and 6 O at 2.50 to 2.80 Å. The site of O that holds F is of kind 2 of 2, which has 3 Zr at 2.05 to 2.16 Å in the perfect crystal.", "Hf_Zr(0)": "One Hf lies on a 7-fold site of Zr, with 7 O at 2.04 to 2.25 Å."}, "primitive_cell_Å": ["5.1534 0.0000 -0.0098", "0.0000 5.2249 0.0000", "-0.8617 0.0000 5.2606"], "supercell_matrix": [[-1, -2, -1], [1, -2, 1], [-2, 1, 1]], "nearest_image_Å": 12.5}, "run_times": ["r²SCAN relaxation in VASP, with core levels and a triplet's single point, 3 runs (144 atoms): 529 to 958 s each on 16 vCPUs (AMD EPYC).", "r²SCAN relaxation of the perfect cell in VASP, with core levels and Bader charges (144 atoms): 405 s on 16 vCPUs (AMD EPYC).", "r²SCAN single point in VASP, and its Bader charges in critic2, 4 runs (144 atoms): 200 to 312 s each on 16 vCPUs (AMD EPYC, Intel Xeon).", "r²SCAN single points without a core hole and with each, in VASP, from a semilocal warm-up, 4 runs (144 atoms): 260 to 970 s each on 16 vCPUs (AMD EPYC, Intel Xeon).", "HSE06 single point without a core hole, in VASP, from a semilocal warm-up, 4 runs (144 atoms): 1,351 to 1,878 s each on 16 vCPUs (AMD EPYC, Intel Xeon).", "HSE06 single point with a core hole, in VASP, from a semilocal warm-up, 7 runs (144 atoms): 806 to 1,467 s each on 16 vCPUs (AMD EPYC, Intel Xeon).", "PBEsol single points without a core hole and with each, in VASP, from a semilocal warm-up, 4 runs (144 atoms): 236 to 523 s each on 16 vCPUs (AMD EPYC, Intel Xeon).", "PBEsol single point without a core hole, in VASP, from a semilocal warm-up (144 atoms): 140 s on 16 vCPUs (AMD EPYC)."]}